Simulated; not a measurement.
{"formula": "CaMg3GeN4", "space_group": "Cm", "property": "electric field gradients and quadrupole couplings", "method": {"name": "r²SCAN", "program": "dft", "known_error": "In our tests on 74 crystals, 83 quadrupole couplings of various elements lay typically 10% from the measured ones, and within 25% four times in five, though small ones can be far off."}, "notes": ["The gradients are for atoms at rest. Vzz is the tensor's principal value of largest size. A coupling is the size of eQVzz/h, for the isotope's tabulated quadrupole moment Q (Stone, IAEA, INDC(NDS)-0833, 2021). A site's number counts its element's sites in the structure's order.", "The remaining notes are on the crystal's structure and ground state.", "The gap in r²SCAN is typically 20 to 30% too narrow, by our tests."], "caution": "Some of these results are doubtful; see the notes after them.", "values": {"sites": {"Ca": {"Vzz_1e21_V_per_m2": 5.67, "asymmetry": 0.18, "isotope": "43Ca", "quadrupole_coupling_size_MHz": 5.6, "highest_NQR_line_MHz": 1.2}, "Mg1": {"Vzz_1e21_V_per_m2": 2.47, "asymmetry": 0.4, "isotope": "25Mg", "quadrupole_coupling_size_MHz": 11.9, "highest_NQR_line_MHz": 3.46}, "Mg2": {"Vzz_1e21_V_per_m2": 3.51, "asymmetry": 0.78, "isotope": "25Mg", "quadrupole_coupling_size_MHz": 16.9, "highest_NQR_line_MHz": 4.64}, "Mg3": {"Vzz_1e21_V_per_m2": -1.55, "asymmetry": 0.96, "isotope": "25Mg", "quadrupole_coupling_size_MHz": 7.47, "highest_NQR_line_MHz": 1.99}, "Ge": {"Vzz_1e21_V_per_m2": -6.08, "asymmetry": 0.21, "isotope": "73Ge", "quadrupole_coupling_size_MHz": 28.8, "highest_NQR_line_MHz": 4.79}, "N1": {"Vzz_1e21_V_per_m2": 6.06, "asymmetry": 0.63, "Vzz_axis": "along b", "isotope": "14N", "quadrupole_coupling_size_MHz": 2.99, "highest_NQR_line_MHz": 2.72}, "N2": {"Vzz_1e21_V_per_m2": 4.5, "asymmetry": 0.48, "Vzz_axis": "towards a neighbouring Ge", "isotope": "14N", "quadrupole_coupling_size_MHz": 2.22, "highest_NQR_line_MHz": 1.93}, "N3": {"Vzz_1e21_V_per_m2": -1.09, "asymmetry": 0.33, "Vzz_axis": "along b", "isotope": "14N", "quadrupole_coupling_size_MHz": 0.54, "highest_NQR_line_MHz": 0.45}, "N4": {"Vzz_1e21_V_per_m2": 3.98, "asymmetry": 0.26, "Vzz_axis": "along a (towards a neighbouring Ge)", "isotope": "14N", "quadrupole_coupling_size_MHz": 1.97, "highest_NQR_line_MHz": 1.61}}}, "structure": {"cell": {"a": 11.378, "b": 3.296, "c": 8.249, "beta": 131.99}, "sites": [["Ca", "2a", 0, 0, 0], ["Mg", "2a", 0.1413, 0, 0.7886], ["Mg", "2a", 0.3381, 0, 0.5367], ["Mg", "2a", 0.7895, 0, 0.152], ["Ge", "2a", 0.5856, 0, 0.3785], ["N", "2a", 0.1395, 0, 0.5378], ["N", "2a", 0.3815, 0, 0.1127], ["N", "2a", 0.5566, 0, 0.8377], ["N", "2a", 0.7257, 0, 0.333]], "relaxed_in": "r²SCAN", "starting_structure": "a calculated one, made by putting other elements into a structure from the Materials Project or the Crystallography Open Database and relaxing it with the learned potential PET-OMat"}, "ground_state": {"method": "r²SCAN", "program": "dft", "energy_above_hull_meV_per_atom": 47, "magnetic_order": "none"}, "notes_on_the_results": {"notes": ["By Löwdin's projections, N1's p orbital along the axis of Vzz holds 1.30 electrons, and the two across it 1.64 each on average; N2's p orbital along the axis of Vzz holds 1.42 electrons, and the two across it 1.65 each on average; N4's p orbital along the axis of Vzz holds 1.45 electrons, and the two across it 1.67 each on average. These counts move charge from anions to cations, so they compare only between sites with like neighbours, and to about 0.03 electron. In our tests such counts followed large changes of a gradient, but not always those of about 10%.", "Where the asymmetry is near 1, Vzz's sign and axis say little.", "The remaining notes are on the crystal's structure and ground state.", "The crystal lies 47 meV per atom above another structure of this formula, one built by analogy with a form of CaMg₃SiN₄, in space group I4_1/a."]}, "run_times": {"this_property": ["r²SCAN single point with electric field gradients (9 atoms, 375 k-points): 21 s on 4 vCPUs (AMD EPYC).", "r²SCAN single point (9 atoms, 375 k-points): 25 s on 4 vCPUs (AMD EPYC).", "Together these used 3.1 vCPU-minutes."]}}